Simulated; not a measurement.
{"formula": "Fe3Pt2", "space_group": "P4/mmm", "property": "relaxed structure and formation energy", "method": {"name": "r²SCAN", "program": "our DFT code", "known_error": "On magnetic metals in our tests, it missed measured formation enthalpies by 0.08 eV per atom and volumes by 2% on average. Its competing phases and elements may have used one too. Put on one zero, their energies agreed within 0.13 meV per atom in nine of ten, but about one magnetic run in fifty ended in another state."}, "notes": ["A learned potential took the relaxation's first steps, and DFT finished it. No distortion of lower symmetry was looked for, except any that an order of spins or orbitals brings, so the crystal may be unstable against one.", "The values with spin–orbit coupling rest on a further run, with no atom moved and the spins started along c. All the others leave it out. In our tests on six compounds, our DFT code and VASP differed by 0.01 eV per atom on average in the coupling's effect on the formation energy.", "The hull is built from a list of measured and predicted phases of these elements, in the same method. Most of those were relaxed by a learned potential and then loosely by DFT, which in a few left the potential's cell as it was.", "In our tests the cohesive energies of 22 transition metals missed by 0.4 eV per atom on average, and a compound carries its elements' errors in proportion.", "The states at the Fermi level are averaged over about 0.1 eV.", "A label such as Fe1 counts that element's sites, in the structure's order.", "The formation energy is relative to ferromagnetic bcc Fe and fcc Pt.", "Our list of phases has no other structure of this formula, so none was compared.", "r²SCAN puts the magnetic metals Cr, Fe and Co too low in energy beside many of their compounds, so one that has been made can seem unstable, most of all where that element is among its competing phases. In our tests, the formation energies of CoSb, Co₂P, Zr₂Co, HfCo₂, FeGe, FeSi and Cr₃Si lay about 0.1 to 0.2 eV per atom above measured ones, but those of Pt's alloys with Cr or Fe (CrPt₃, FePt, FePt₃ and Fe₃Pt) lay about as far below.", "r²SCAN can give a metal moments that are too large, or that the real one lacks, and can choose the wrong order."], "structure": {"cell": {"a": 2.762, "c": 17.739}, "sites": [["Fe", "1a", 0, 0, 0], ["Fe", "1d", 0.5, 0.5, 0.5], ["Fe", "2g", 0, 0, 0.2076], ["Fe", "2g", 0, 0, 0.4126], ["Pt", "2h", 0.5, 0.5, 0.1032], ["Pt", "2h", 0.5, 0.5, 0.3131]], "relaxed_in": "r²SCAN", "before_relaxation": {"source": "a guess, made by putting other elements into another crystal's structure, and relaxing or resizing it with learned potentials", "space_group": "P4/mmm", "cell": {"a": 2.759, "c": 17.8}, "sites": [["Fe", "1a", 0, 0, 0], ["Fe", "1d", 0.5, 0.5, 0.5], ["Fe", "2g", 0, 0, 0.2082], ["Fe", "2g", 0, 0, 0.4126], ["Pt", "2h", 0.5, 0.5, 0.1042], ["Pt", "2h", 0.5, 0.5, 0.3129]]}}, "values": {"formation_energy_eV_per_atom": -0.271, "energy_above_hull_meV_per_atom": 16, "cohesive_energy_eV_per_atom": 5.34, "band_gap_eV": 0.0, "states_at_fermi_level_per_eV_per_atom": 0.63, "unenhanced_sommerfeld_coefficient_mJ_per_K2_per_mol_of_atoms": 1.48, "density_g_per_cm3": 13.69, "volume_Å3_per_atom": 13.53, "magnetic_order": "ferromagnetic", "kind_of_order_is_decided_in_this_method": true, "net_moment_μB_per_formula_unit": 9.98, "formation_energy_with_spin_orbit_eV_per_atom": -0.26, "band_gap_with_spin_orbit_eV": 0.0, "states_at_fermi_level_with_spin_orbit_per_eV_per_atom": 0.63, "dimensions_of_bonding": 3, "is_polar": false, "nearest_neighbours_Å": {"Fe–Fe": 2.49, "Fe–Pt": 2.63}, "neighbours": {"Fe1": "8 Pt at 2.68 Å and 4 Fe at 2.76 Å [cuboctahedron]", "Fe2": "12 Fe (8 at 2.49 and 4 at 2.76 Å) [distorted cuboctahedron]", "Fe3": "8 Pt (4 at 2.69 and 4 at 2.70 Å) and 4 Fe at 2.76 Å [cuboctahedron]", "Fe4": "8 Fe (4 at 2.49 and 4 at 2.76 Å) and 4 Pt at 2.63 Å", "Pt1": "8 Fe (4 at 2.68 and 4 at 2.69 Å) and 4 Pt at 2.76 Å [cuboctahedron]", "Pt2": "8 Fe (4 at 2.63 and 4 at 2.70 Å) and 4 Pt at 2.76 Å [cuboctahedron]"}, "lowest_mixture_of_other_formulas": [{"formula": "FePt", "space_group": "P4/mmm", "share_of_atoms": 0.6, "formation_energy_eV_per_atom": -0.341, "structure_is_from": "the Materials Project"}, {"formula": "Fe3Pt", "space_group": "Pm-3n", "share_of_atoms": 0.4, "formation_energy_eV_per_atom": -0.207, "structure_is_from": "Alexandria"}], "energy_above_that_mixture_meV_per_atom": 16}, "notes_on_the_results": {"notes": ["The Fe₃Pt in the mixture lies 52 meV per atom below a measured form, which is in space group Pm-3m (COD 1523353).", "The relaxed crystal is itself among the listed phases, one built by analogy with a form of Fe₃Ni₂."]}, "run_times": {"relaxation_and_ground_state": ["The learned potential PET-OMat, first guess at the structure, which DFT may not use (10 atoms): 9 s on 4 vCPUs (AMD EPYC).", "Our DFT code, r²SCAN single point, 21 runs (10 atoms): from 12 s (72 k-points, spin-polarised) to 42 s (392 k-points, spin-polarised, light settings) on 4 vCPUs, summing to 9.7 min.", "Our DFT code, r²SCAN single point, 14 runs (spin-polarised): from 11 s (20 atoms, 196 k-points, light settings) to 58 s (20 atoms, 200 k-points, light settings) on 16 vCPUs (AMD EPYC), summing to 6.9 min.", "Our DFT code, r²SCAN relaxation, 5 runs (10 atoms, spin-polarised): from 14 s (392 k-points, 5 steps) to 23 s (676 k-points, 5 steps) on 16 vCPUs (AMD EPYC), summing to 91 s.", "Our DFT code, r²SCAN single point (10 atoms, 392 k-points, spin-polarised, light settings): 64 s on 4 vCPUs (AMD EPYC).", "Our DFT code, r²SCAN single point, 4 runs (20 atoms, spin-polarised, light settings): from 53 s to 70 s (both of those: 196 k-points) on 16 vCPUs (AMD EPYC), summing to 4.0 min.", "Our DFT code, r²SCAN single point with band energies (10 atoms, 676 k-points, bands at 198 k-points, spin-polarised): 23 s on 16 vCPUs (AMD EPYC).", "Our DFT code, r²SCAN single point with density of states (10 atoms, 162 k-points, 1,296-point k-mesh for the density of states, spin-polarised): 16 s on 16 vCPUs (AMD EPYC).", "Our DFT code, r²SCAN+SOC single point with density of states (10 atoms, 162 k-points, 1,296-point k-mesh for the density of states): 2.0 min on 16 vCPUs (AMD EPYC).", "Together these used 4.8 vCPU-hours."]}}